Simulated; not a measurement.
{"formula": "C16H15FN2O4", "space_group": "P-1", "property": "relaxed structure and formation energy", "method": {"name": "r²SCAN+rVV10", "program": "dft", "known_error": "On molecular and organic crystals with hydrogen in our tests, none with a Hubbard U, it put 14 formation energies 0.1 eV per atom below their measured enthalpies, and made volumes 5% too small, on average. Its competing phases and elements may have used any of our builds. Put on one zero, their energies agreed within 0.13 meV per atom in nine of ten, but about one magnetic run in fifty ended in another state."}, "notes": ["The hull is built from a list of measured and predicted phases of these elements, in the same method. Most of those were relaxed by a learned potential and then loosely by DFT, which in a few left the potential's cell as it was.", "The formation energy leaves out zero-point energy, which matters with so much hydrogen, and in our tests those of compounds rich in N–H bonds lay 0.06 to 0.19 eV per atom below their measured enthalpies.", "The cohesive energy is relative to free atoms, and not to free molecules.", "An organic compound can lie far above the hull and still keep, since its bonds change only over high barriers.", "The groups are judged by their atoms' distances, and leave out bonds to metals.", "A label such as C1 counts that element's sites, in the structure's order.", "The formation energy is relative to graphite, H₂ molecules, O₂ molecules, N₂ molecules and F₂ molecules.", "Our list of phases has no other structure of this formula, so none was compared.", "In a crystal of molecules, the gap in r²SCAN+rVV10 was typically 35 to 45% narrower than by G₀W₀ in our tests."], "structure": {"cell": {"a": 7.949, "b": 9.857, "c": 9.953, "alpha": 96.33, "beta": 103.7, "gamma": 98.79}, "sites": [["C", "2i", 0.0335, 0.1548, 0.3181], ["C", "2i", 0.0248, 0.7025, 0.0667], ["C", "2i", 0.0706, 0.3363, 0.7141], ["C", "2i", 0.0834, 0.6835, 0.2216], ["C", "2i", 0.1237, 0.4621, 0.6714], ["C", "2i", 0.1308, 0.8725, 0.9176], ["C", "2i", 0.1705, 0.2322, 0.7061], ["C", "2i", 0.184, 0.7909, 0.0367], ["C", "2i", 0.2204, 0.8152, 0.2809], ["C", "2i", 0.2778, 0.4875, 0.6272], ["C", "2i", 0.2773, 0.8775, 0.1785], ["C", "2i", 0.2878, 0.8585, 0.4242], ["C", "2i", 0.3116, 0.6985, 0.0013], ["C", "2i", 0.3248, 0.2552, 0.6631], ["C", "2i", 0.3774, 0.384, 0.6277], ["C", "2i", 0.4325, 0.3098, 0.0741], ["H", "2i", 0.0232, 0.3949, 1.0047], ["H", "2i", 0.0461, 0.5432, 0.6755], ["H", "2i", 0.08, 0.2367, 0.9446], ["H", "2i", 0.0794, 0.8898, 0.6464], ["H", "2i", 0.1151, 0.241, 0.3947], ["H", "2i", 0.11, 0.0758, 0.2974], ["H", "2i", 0.1312, 0.1334, 0.7386], ["H", "2i", 0.1471, 0.5927, 0.2305], ["H", "2i", 0.3216, 0.586, 0.5962], ["H", "2i", 0.3462, 0.2417, 0.1181], ["H", "2i", 0.4035, 0.1754, 0.6575], ["H", "2i", 0.3626, 0.3338, 0.9744], ["H", "2i", 0.4229, 0.0233, 0.1038], ["H", "2i", 0.4842, 0.0353, 0.2852], ["H", "2i", 0.4926, 0.406, 0.1449], ["O", "2i", 0.0261, 0.7858, 0.8073], ["O", "2i", 0.1757, 0.996, 0.9205], ["O", "2i", 0.3058, 0.5806, 0.0238], ["O", "2i", 0.4323, 0.7673, 0.948], ["N", "2i", 0.3401, 0.8913, 0.5447], ["N", "2i", 0.4026, 0.9879, 0.1909], ["F", "2i", 0.467, 0.591, 0.4058]], "relaxed_in": "r²SCAN+rVV10", "before_relaxation": {"source": "a measured one from the Crystallography Open Database", "space_group": "P-1", "cell": {"a": 8.06, "b": 10.05, "c": 10.085, "alpha": 96.05, "beta": 103.96, "gamma": 99.24}, "sites": [["C", "2i", 0.0241, 0.1529, 0.3138], ["C", "2i", 0.0278, 0.702, 0.0645], ["C", "2i", 0.0693, 0.3333, 0.7179], ["C", "2i", 0.083, 0.6842, 0.2184], ["C", "2i", 0.1189, 0.4524, 0.6674], ["C", "2i", 0.1345, 0.8703, 0.9197], ["C", "2i", 0.1682, 0.2325, 0.7137], ["C", "2i", 0.1869, 0.7886, 0.0363], ["C", "2i", 0.2194, 0.8134, 0.2761], ["C", "2i", 0.2652, 0.4722, 0.6168], ["C", "2i", 0.2786, 0.8732, 0.178], ["C", "2i", 0.2855, 0.859, 0.4202], ["C", "2i", 0.3121, 0.6984, 0.001], ["C", "2i", 0.3143, 0.2502, 0.6649], ["C", "2i", 0.3607, 0.3711, 0.6193], ["C", "2i", 0.4405, 0.31, 0.0806], ["H", "2i", 0.0045, 0.3859, 0.9942], ["H", "2i", 0.053, 0.5203, 0.6675], ["H", "2i", 0.0708, 0.2522, 0.9529], ["H", "2i", 0.0742, 0.8935, 0.6601], ["H", "2i", 0.0921, 0.2226, 0.3882], ["H", "2i", 0.0946, 0.0888, 0.2941], ["H", "2i", 0.1347, 0.151, 0.7447], ["H", "2i", 0.1389, 0.6047, 0.2269], ["H", "2i", 0.2973, 0.5518, 0.5821], ["H", "2i", 0.3579, 0.2533, 0.1152], ["H", "2i", 0.3798, 0.1821, 0.6628], ["H", "2i", 0.3812, 0.3379, 0.9967], ["H", "2i", 0.4304, 0.0098, 0.1201], ["H", "2i", 0.4621, 0.0241, 0.2731], ["H", "2i", 0.4966, 0.389, 0.1481], ["O", "2i", 0.0365, 0.7856, 0.808], ["O", "2i", 0.174, 0.9916, 0.926], ["O", "2i", 0.3048, 0.5828, 0.0219], ["O", "2i", 0.4296, 0.7661, 0.9468], ["N", "2i", 0.3372, 0.8946, 0.5372], ["N", "2i", 0.4056, 0.9821, 0.1921], ["F", "2i", 0.492, 0.6101, 0.4247]]}}, "values": {"formation_energy_eV_per_atom": -0.267, "energy_above_hull_meV_per_atom": 262, "cohesive_energy_eV_per_atom": 5.01, "band_gap_eV": 3.31, "gap_is_direct": false, "least_direct_gap_eV": 3.32, "density_g_per_cm3": 1.43, "volume_Å3_per_atom": 9.74, "magnetic_order": "none", "covalent_groups_of_non_metals_per_formula_unit": {"C16H15FN2O4": 1}, "dimensions_of_bonding": 0, "is_polar": false, "nearest_neighbours_Å": {"H–N": 1.01, "C–H": 1.08, "C–N": 1.16, "C–O": 1.2, "C–F": 1.35, "C–C": 1.38}, "neighbours": {"C1 and C16": "3 H at 1.09 Å and 1 O at 1.45 Å", "C2": "2 H at 1.09 Å (109° apart) and 2 C at 1.53 and 1.54 Å (C–C–C 106°)", "C3 and C9": "3 C at 1.38 to 1.52 Å", "C4": "1 H at 1.10 Å and 3 C (1 at 1.51, 1 at 1.52 and 1 at 1.54 Å)", "C5, C7, C10 and C14": "1 H at 1.08 Å and 2 C at 1.38 to 1.40 Å (C–C–C 118 to 121°)", "C6 and C13": "2 O at 1.20 to 1.33 Å (125° apart) and 1 C at 1.52 to 1.54 Å", "C8": "4 C (2 at 1.52, 1 at 1.53 and 1 at 1.54 Å)", "C11": "1 N at 1.33 Å and 2 C at 1.38 and 1.52 Å", "C12": "1 N at 1.16 Å and 1 C at 1.39 Å (N–C–C 178°)", "C15": "1 F at 1.35 Å and 2 C at 1.38 Å", "H1, H2, H3, H4, H5, H6, H7, H8, H9, H10, H11, H12 and H15": "1 C at 1.08 to 1.10 Å", "H13": "1 N at 1.01 Å, facing 1 O at 2.30 Å (N–H···O 115°)", "H14": "1 N at 1.02 Å, facing 1 N at 1.91 Å (N–H···N 172°)", "O1 and O4": "2 C at 1.33 to 1.45 Å (114 to 117° apart)", "O2 and O3": "1 C at 1.20 to 1.21 Å", "N1": "1 C at 1.16 Å", "N2": "2 H at 1.01 and 1.02 Å (118° apart) and 1 C at 1.33 Å", "F": "1 C at 1.35 Å"}, "lowest_mixture_of_other_formulas": [{"formula": "C", "share_of_atoms": 0.421}, {"formula": "H2O", "space_group": "R-3", "share_of_atoms": 0.237, "formation_energy_eV_per_atom": -1.067, "structure_is_from": "the Materials Project"}, {"formula": "NH3·H2O", "space_group": "Pbca", "share_of_atoms": 0.184, "formation_energy_eV_per_atom": -0.675}, {"formula": "NH4F", "space_group": "P-43m", "share_of_atoms": 0.158, "formation_energy_eV_per_atom": -0.962, "structure_is_from": "our own calculations"}], "energy_above_that_mixture_meV_per_atom": 262}, "measured": ["Measured at 100 K: a = 8.060 Å, b = 10.050 Å, c = 10.085 Å, α = 96.05°, β = 103.96° and γ = 99.24° (Chem.Commun., 2013; COD 7109724). The relaxed volume is 4.3% smaller. In the measured cell, the relaxed fractional coordinates put every atom but H within 0.28 Å of its measured place, and every H within 0.37 Å. A measured place of H is often rough, above all where it was found with X-rays, which hardly see H and put it too near the atom that it is bonded to."], "notes_on_the_results": {"notes": ["DFT reaches this structure both by itself and after a learned potential has taken the relaxation's first steps. No distortion of lower symmetry was looked for, except any that an order of spins or orbitals brings, so the crystal may be unstable against one.", "The strongest bonds, judged by their lengths, form separate C₁₆H₁₅O₄N₂F groups, and the shortest contact between those is H–N at 1.91 Å. Between atoms other than H it is F–F at 2.75 Å.", "The NH₄F in the mixture lies 11 meV per atom below a measured form, which is in space group P6_3mc (COD 2107259).", "No moments survive from a start with parallel spins.", "The band gap is indirect, from the zone-boundary point k = (0, 0.5, 0) to the zone-boundary point k = (0, 0.5, −0.5). The least direct gap lies at a point near k = (0.21, 0.33, −0.22). Here k is in the reciprocal axes of the conventional cell."]}, "run_times": {"relaxation_and_ground_state": ["The learned potential PET-MAD, first guess at the structure, which DFT may not use (76 atoms): 68 s on 4 vCPUs (AMD EPYC).", "r²SCAN+rVV10 single point, 2 runs (76 atoms, 12 k-points, spin-polarised): 25 to 42 s each on 16 vCPUs (Intel Xeon).", "r²SCAN+rVV10 relaxation, 3 runs (76 atoms): from 77 s (60 k-points, 2 steps) to 83 s (12 k-points, 22 steps) on 16 vCPUs (Intel Xeon), summing to 4.0 min.", "r²SCAN+rVV10 single point with band energies, 3 runs (76 atoms, 12 k-points): from 11 s (bands at 15 k-points) to 54 s (bands at 76 k-points) on 16 vCPUs, summing to 90 s.", "Together these used 1.8 vCPU-hours."]}}